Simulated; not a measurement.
{"formula": "Cs2GaAcI6", "space_group": "C2/m", "property": "Bader charges", "method": {"name": "r²SCAN+rVV10, with Bader's analysis of the density", "program": "our DFT code", "known_error": "In our tests on over 100 crystals, our DFT code's and VASP's mean charges of an element differed by 0.01 e in the median, and by about 0.3 e at most, in perchlorates, where our DFT code's match a calculation with all the electrons."}, "notes": ["A Bader charge is not an oxidation state: in a salt it's usually smaller, and in an alloy it also counts how the atoms share the space.", "Our own script averages the atoms' charges, and gives any maximum of the density on a bond between two like atoms of a non-metal or metalloid to those atoms.", "The values leave out spin–orbit coupling.", "The remaining notes are on the crystal's structure and ground state.", "The gap of a halide in r²SCAN+rVV10 is typically 25 to 35% too narrow, by our tests."], "values": {"mean_charges_e": {"Cs": 0.85, "Ga": 0.58, "Ac": 2.02, "I": -0.72}, "mean_basin_volumes_Å3": {"Cs": 44.6, "Ga": 23.4, "Ac": 26.7, "I": 57.7}}, "structure": {"cell": {"a": 15.414, "b": 8.699, "c": 9.15, "beta": 126.74}, "sites": [["Cs", "4i", 0.2568, 0, 0.7467], ["Ga", "2a", 0, 0, 0], ["Ac", "2d", 0, 0.5, 0.5], ["I", "4i", 0.2473, 0, 0.1517], ["I", "8j", 0.0526, 0.2449, 0.3047]], "relaxed_in": "r²SCAN+rVV10", "starting_structure": "a calculated one from the Alexandria database"}, "ground_state": {"method": "r²SCAN+rVV10", "program": "our DFT code", "energy_above_hull_meV_per_atom": 95, "magnetic_order": "none"}, "run_times": {"this_property": ["Our DFT code, r²SCAN+rVV10 single point with Bader charges (10 atoms, 75 k-points): 19 s on 16 vCPUs (Intel Xeon)."]}}